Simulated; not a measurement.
{"formula": "YMgNi4", "space_group": "F-43m", "property": "surface energy and work function", "of": {"face": "(3 1 1)", "terminations": ["half a plane of Ni, with Y at 0.79 Å beneath it as cut", "half a plane of Ni, with Mg at 0.78 Å beneath it as cut"]}, "method": {"name": "r²SCAN on a slab", "program": "dft", "known_error": "In our r²SCAN tests on four faces of Fe and Ni, work functions were 0.25 to 1.0 eV too low, and Fe's mean surface energy matched measurement; other magnets' are untested."}, "notes": ["The slab was started in the crystal's magnetic order, and no other was tried at the face.", "The surface stress is rough: in our test on one face of a metal, it went from 0.8 to 1.9 N/m with the mesh and the thickness.", "The cut leaves half of one plane on each side, and a face that ends in a whole plane can have very different values.", "The cut breaks 18.8 Mg–Ni (2.88 Å), 18.8 Y–Ni (2.88 Å), 17.5 Ni–Ni (2.43 to 2.48 Å) and 7.5 Y–Mg (3.01 Å) bonds per nm², for the two new faces together.", "The slab's two sides differ, so its energy and stress are their means, and any pair of numbers is in the order of the terminations.", "The slab is bare and stoichiometric. A learned potential (PET-OMat) chose its cut and starting positions, from which r²SCAN relaxed it, with its middle held. A reconstruction may have been missed, and no other thickness was tried."], "caution": "The crystal's structure or ground state is in some doubt; see the notes after the results.", "values": {"mean_surface_energy_J_per_m2": 1.82, "work_function_eV": [3.57, 4.01], "mean_tensile_surface_stress_averaged_over_directions_N_per_m": 1.7, "outer_atoms_move_out_from_slab_middle_A": [{"Ni": -0.25}, {"Ni": -0.27}]}, "structure": {"cell": {"a": 6.944}, "sites": [["Y", "4a", 0, 0, 0], ["Mg", "4c", 0.25, 0.25, 0.25], ["Ni", "16e", 0.6236, 0.6236, 0.6236]], "relaxed_in": "r²SCAN", "starting_structure": "a calculated one from the Materials Project", "slab": {"atoms": 60, "thickness_A": 10.5, "surface_cell": {"a": 8.5, "b": 9.82, "gamma": 73.2}}}, "ground_state": {"method": "r²SCAN", "program": "dft", "energy_above_hull_meV_per_atom": 0, "magnetic_order": "ferromagnetic", "kind_of_order_is_decided_in_this_method": false}, "notes_on_the_results": {"notes": ["Another cut of this face gives 1.81 J/m², as the mean of its two sides.", "The remaining notes are on the crystal's structure and ground state.", "The magnetic order is undecided, since the lowest states are too close to rank with confidence. DFT often gives a metal weak moments that the real one lacks, so this one's may not be real."]}, "run_times": {"this_property": ["The learned potential PET-OMat, first guess at the structure, which DFT may not use (6 atoms): 7 s on 4 vCPUs (AMD EPYC).", "The learned potential PET-OMat, screening and relaxations of candidate slabs, 3 runs (at most 96 atoms): from 58 s (1 face) to 2.5 min (7 faces) on 16 vCPUs (AMD EPYC), summing to 4.5 min.", "r²SCAN relaxation in a fixed cell, 8 runs (spin-polarised, cell with vacuum, 4 steps): from 47 s (18 atoms, 64 k-points) to 3.9 min (60 atoms, 20 k-points) on 16 vCPUs, summing to 14 min.", "r²SCAN single point, 12 runs (spin-polarised): from 18 s (18 atoms, 121 k-points, cell with vacuum) to 4.9 min (60 atoms, 42 k-points, cell with vacuum) on 16 vCPUs, summing to 22 min.", "r²SCAN single point, 2 runs (6 atoms, spin-polarised): 2.6 min (2,057 k-points) and 3.1 min (2,299 k-points) on 4 vCPUs (Intel Xeon).", "Together these used 11 vCPU-hours.", "These runs were for 8 cuts of its faces together."]}}